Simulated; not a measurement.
{"formula": "LaYPt2", "space_group": "Amm2", "property": "plasma frequency and Fermi velocity", "method": {"name": "r²SCAN", "program": "The DFT code and BoltzTraP2 26.3.1", "known_error": "In our tests on 28 metals, its plasma frequencies missed the measured ones by 13% in the median and were mostly too high, most of all in the magnets Fe and FeSn, at 1.7 and 2.6 times the measured."}, "notes": ["BoltzTraP2 interpolated the bands from 369 irreducible k-points. The sums over the Fermi surface are at 300 K, without spin–orbit coupling. The plasma frequency is Drude's, unscreened. All electrons are taken to have one mean free path λ, which isn't calculated. Correlations that make electrons heavier are left out."], "structure": {"cell": {"a": 4.532, "b": 3.87, "c": 10.802}, "sites": [["La", "2a", 0, 0, 0], ["Y", "2b", 0.5, 0, 0.2737], ["Pt", "2a", 0, 0, 0.7284], ["Pt", "2b", 0.5, 0, 0.5513]], "relaxed_in": "r²SCAN", "starting_structure": "a calculated one from the Alexandria database"}, "values": {"plasma_frequency_eV": 4.56, "rms_fermi_velocity_1e5_m_per_s": 5.48, "resistivity_times_mean_free_path_1e-16_ohm_m2": 13.6, "lowest_plasma_frequency_eV": 3.52, "highest_plasma_frequency_eV": 5.16, "resistivity_times_mean_free_path_along_best_axis_1e-16_ohm_m2": 11.2, "resistivity_times_mean_free_path_along_worst_axis_1e-16_ohm_m2": 20.9}, "ground_state": {"method": "r²SCAN", "program": "dft", "energy_above_hull_meV_per_atom": 21, "magnetic_order": "none"}, "notes_on_the_results": {"notes": ["The plasma frequency is 5.16 eV along a, 4.82 along b and 3.52 along c, with a root mean square of 4.56. On their own k-mesh, these sums have 0.63 states per eV and atom at the Fermi level.", "The resistivity times λ is 11.2 × 10⁻¹⁶ Ω m² along a, 12.1 along b and 20.9 along c, with a harmonic mean of 13.6."]}, "run_times": {"this_property": ["r²SCAN single point with band energies, 3 runs (4 atoms, 480 k-points): from 16 s (bands at 136 k-points) to 27 s (bands at 320 k-points) on 4 vCPUs (AMD EPYC), summing to 67 s.", "BoltzTraP2, band interpolation and Boltzmann transport, 2 runs (4 atoms, 3 bands): 4 s (136 irreducible k-points) and 4 s (369 irreducible k-points) on 4 vCPUs (AMD EPYC).", "Together these used 5.0 vCPU-minutes."]}}